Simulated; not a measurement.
{"formula": "NdCo12B6", "space_group": "R-3m", "property": "magnetic moments under pressure", "method": {"name": "r²SCAN, from cells of slightly less and more volume with the shape and atoms relaxed, at 0 K", "program": "our DFT code", "known_error": "In our tests of r²SCAN on three strongly magnetic metals, the net moment's fall with pressure was within 12% of the measured one in two of them, but three times too small in YFe₂, and in 29 crystals whose d ln m/d ln V was 1 or more, another meta-GGA found no magnetic order in half, and typically differed by a factor of two in the rest; none of those tests used our PAW files with 4f in the core."}, "notes": ["The remaining notes are on the crystal's structure and ground state.", "Nd is calculated as trivalent, with its 4f electrons held in the core, so their moment and levels are left out. Its PAW file is pslibrary's, regenerated with an added f projector that was set by agreement with VASP.", "r²SCAN can give a metal moments that are too large, or that the real one lacks, and can choose the wrong order."], "values": {"log_moment_slope_with_log_volume": 1.61, "hydrostatic_bulk_modulus_GPa": 216}, "structure": {"cell": {"a": 9.386, "c": 7.391}, "sites": [["Nd", "3a", 0, 0, 0], ["Co", "18g", 0.3666, 0, 0.5], ["Co", "18h", 0.0914, 0.9086, 0.3694], ["B", "18h", 0.1479, 0.8521, 0.6227]], "relaxed_in": "r²SCAN", "starting_structure": "a calculated one from the Materials Project"}, "ground_state": {"method": "r²SCAN", "program": "our DFT code", "energy_above_hull_meV_per_atom": 0, "magnetic_order_without_4f_moments": "ferromagnetic"}, "notes_on_the_results": {"notes": ["With 2% less and more volume (steps of 0.02 in ln V), and the shape and atoms relaxed, in the same magnetic order, the pressure changes by +4.54 and −4.11 GPa, which is a bulk modulus of 216 GPa. Each 1% of volume changes a by 0.33% and c by 0.33%.", "The integral of the spin density's size, which is 0.66 μB per atom, changes by −3.13% when squeezed and by +3.30% when stretched, so d ln m/d ln V is 1.61. The net moment changes by −0.299 and +0.323 μB per formula unit."]}, "run_times": {"this_property": ["Our DFT code, r²SCAN relaxation in a fixed cell, 5 runs (19 atoms, 540 k-points, spin-polarised): from 33 s (2 steps) to 63 s (4 steps) on 16 vCPUs (AMD EPYC), summing to 4.1 min."]}}